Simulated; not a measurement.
{"formula": "CeNBr", "space_group": "P4/nmm", "property": "band gap", "method": {"name": "HSE06, without phonons or spin–orbit coupling, but for the values that name the coupling", "program": "dft", "known_error": "In our three tests on gaps that end in an empty f level, HSE06 without spin–orbit coupling lay 0 to 1.1 eV above the measured optical gap."}, "notes": ["The change that spin–orbit coupling makes to the gap is from HSE06 made self-consistent with it.", "Coordinates of k are in the reciprocal axes of the conventional cell."], "values": {"band_gap_eV": 2.52, "gap_type": "direct", "valence_top_at": "Γ", "conduction_bottom_at": "Γ", "least_direct_gap_eV": 2.52, "band_gap_with_spin_orbit_eV": 2.39, "gap_type_with_spin_orbit": "indirect, but nearly direct", "conduction_bottom_with_spin_orbit_at": "Z", "least_direct_gap_with_spin_orbit_eV": 2.4}, "structure": {"origin_choice": 2, "cell": {"a": 3.932, "c": 7.983}, "sites": [["Ce", "2c", 0.25, 0.25, 0.1432], ["N", "2a", 0.75, 0.25, 0], ["Br", "2c", 0.25, 0.25, 0.6509]], "relaxed_in": "r²SCAN+rVV10", "starting_structure": "a calculated one, made by putting other elements into a structure from the Materials Project or the Crystallography Open Database and relaxing it with the learned potential PET-OMat"}, "ground_state": {"method": "r²SCAN+rVV10", "program": "dft", "energy_above_hull_meV_per_atom": 0, "band_gap_eV": 1.58, "magnetic_order": "none"}, "notes_on_the_results": {"notes": ["The valence bands are as high at a point near k = (0.28, 0.28, 0), to within 0.01 eV."]}, "run_times": {"this_property": ["HSE06 single point with band energies (6 atoms, 64 k-points, bands at 4 k-points): 30 s on 16 vCPUs (AMD EPYC).", "r²SCAN+SOC single point with band energies (6 atoms, 75 k-points, with a search for the band edges over many further k-points): 8 s on 16 vCPUs (AMD EPYC).", "HSE06+SOC single point with band energies (6 atoms, 64 k-points, bands at 1 k-point): 91 s on 16 vCPUs (AMD EPYC).", "r²SCAN single point, 2 runs (6 atoms): 6 s (64 k-points) and 8 s (294 k-points) on 4 vCPUs (AMD EPYC).", "r²SCAN single point with band energies, 3 runs (6 atoms, 64 k-points): from 7 s (bands at 20 k-points) to 10 s (bands at 70 k-points) on 4 vCPUs (AMD EPYC), summing to 24 s.", "Together these used 37 vCPU-minutes."]}}